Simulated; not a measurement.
{"formula": "PdTiO4", "space_group": "I4_1md", "property": "elastic stiffness", "method": {"name": "r²SCAN, from the stresses under strains of about 1% with the atoms relaxed, at 0 K", "program": "dft", "known_error": "In our tests of r²SCAN on semiconductors and insulators without moments, the bulk modulus was typically 6% from the measured one (167 crystals), and the shear modulus 4%, mostly too high (57)."}, "notes": ["The constants are the independent ones, in Voigt's notation, with x along a and y in the plane of a and b.", "The first three moduli are a polycrystal's, as Hill's means of Reuss's and Voigt's bounds, and they give the sound speeds and the Debye temperature. The hydrostatic bulk modulus is a single crystal's, in the limit of zero pressure. The minimum conductivity is Cahill's estimate of what vibrations alone would carry in the same solid fully disordered, at high temperature, and isn't the crystal's.", "An elastically stable crystal can still have unstable vibrations."], "caution": "Some of these results are doubtful; see the notes after them.", "values": {"bulk_modulus_GPa": 228, "shear_modulus_GPa": 82.8, "young_modulus_GPa": 222, "poisson_ratio": 0.34, "elastically_stable": true, "elastic_constants_GPa": {"C11": 447, "C12": 30.4, "C13": 175, "C33": 421, "C44": 110, "C66": 17.6}, "density_g_per_cm3": 5.72, "hydrostatic_bulk_modulus_GPa": 226, "bulk_modulus_bounds_GPa": [226, 231], "shear_modulus_bounds_GPa": [55.8, 110], "universal_anisotropy_index": 4.9, "bulk_over_shear_modulus": 2.75, "young_moduli_along_x_y_z_GPa": [369, 369, 292], "linear_compressibilities_along_x_y_z_per_TPa": [1.76, 1.76, 0.91], "longitudinal_sound_speed_km_per_s": 7.69, "transverse_sound_speed_km_per_s": 3.81, "mean_sound_speed_km_per_s": 4.27, "debye_temperature_K": 580, "minimum_lattice_thermal_conductivity_W_per_m_K": 1.8}, "structure": {"cell": {"a": 6.477, "c": 6.044}, "sites": [["Pd", "4a", 0, 0, 0], ["Ti", "4a", 0, 0, 0.4919], ["O", "8b", 0, 0.305, 0.5038], ["O", "8b", 0, 0.306, 0.99]], "relaxed_in": "r²SCAN", "starting_structure": "a calculated one from the Alexandria database"}, "ground_state": {"method": "r²SCAN", "program": "dft", "energy_above_hull_meV_per_atom": 27, "magnetic_order": "none"}, "notes_on_the_results": {"notes": ["The crystal is so anisotropic that its polycrystal's shear modulus, and what follows from that, is only a rough guide.", "The remaining notes are on the crystal's structure and ground state.", "In our tests on compounds of Rh, Ir, Pd, Pt or Au with oxygen or a halogen, so narrow a gap in r²SCAN was typically 45 to 65% narrower than HSE06's, which may itself be too wide."]}, "run_times": {"this_property": ["r²SCAN relaxation in a fixed cell for the elastic constants, 5 runs (12 atoms, 8×8×8 k-mesh): from 13 s (2 steps) to 85 s (5 steps) on 16 vCPUs, summing to 2.8 min.", "r²SCAN single point for the elastic constants (12 atoms, 8×8×8 k-mesh): 14 s on 4 vCPUs (AMD EPYC).", "Together these used 45 vCPU-minutes."]}}